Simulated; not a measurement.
{"formula": "TiSb2", "space_group": "I4/mcm", "property": "dilute substitutional solute", "of": {"solute": "Cu"}, "method": {"name": "r²SCAN supercell, relaxed in a fixed cell and corrected for its strain", "program": "dft", "known_error": "In pure non-magnetic metals, plain r²SCAN missed 22 measured heats of solution by 0.13 eV on average and up to 0.5, 32 changes of volume by 0.6 Å³ and up to 3.8, with transition metals' the worst, and 18 bindings with a vacancy by 0.07 eV and up to 0.2, and all three heats at saturation were 0.3 to 0.7 eV too high; no compound was checked."}, "notes": ["One atom of Cu took the place of one of Ti or Sb in a supercell of 48 atoms that repeats every 11.1 Å, and the atoms were relaxed in the fixed cell. Each of two unlike sites was calculated.", "The values leave out spin–orbit coupling."], "caution": "Some of these results are doubtful; see the notes after them.", "structure": {"cell": {"a": 6.695, "c": 5.804}, "sites": [["Ti", "4a", 0, 0, 0.25], ["Sb", "8h", 0.1518, 0.6518, 0]], "relaxed_in": "r²SCAN", "starting_structure": "a measured one from the Crystallography Open Database"}, "values": {"replaces": "Ti", "heat_of_solution_from_its_element_eV": 1.27, "chemical_potential_of_the_replaced_atom_for_that_heat_from_its_element_eV": -1.25, "heat_of_solution_at_saturation_eV": 1.27, "change_of_volume_Å3_per_solute_atom": 1.6}, "ground_state": {"method": "r²SCAN", "program": "dft", "energy_above_hull_meV_per_atom": 0, "magnetic_order": "none"}, "notes_on_the_results": {"notes": ["Its heat of solution on Ti is 1.27 eV, counted from fcc Cu (space group Fm-3m). That is for the growth of the host that favours the solute most, with a chemical potential, counted from the element at 0 K, of −1.25 eV for Ti, in equilibrium with elemental Sb. The heat would be 1.95 eV on Sb, in the growth that favours each. So those differences needn't be site preferences. The Cu prefers the site of Ti to that of Sb by 0.79 eV where the host is grown poorest in Ti, and the site of Ti to that of Sb by 0.44 eV where it is poorest in Sb. None of the compounds of Cu that were calculated would form first in that growth, so the heat at saturation is the same. The higher the heat at saturation, the less dissolves.", "With the Cu on Ti, relaxing moves the nearest atoms: 2 Ti by 0.04 Å inwards; 8 Sb by 0.04 Å outwards on average. The Cu ends 0.40 Å off the site, and as nearest neighbours has 8 Sb at 2.70 to 3.30 Å and 2 Ti at 2.89 Å. By the cell's stress and the host's bulk modulus, each atom of Cu would swell the crystal by 1.6 Å³, or 7% of a mean atom's volume. The Cu has next to no moment.", "On Sb the Cu would change the volume by −6.6 Å³, and has 3 Sb at 2.78 to 3.28 Å and 4 Ti at 2.96 Å.", "No site between the atoms was calculated. Each cell was relaxed again after the Cu had been pushed 0.3 Å off its place, so that no symmetry could hold it. That lowered the cell's energy by 0.02 eV for the lone Cu on Ti, and the results above are for that form. A lower form may still have been missed. Zero-point motion and the entropy of vibrations are left out.", "The remaining notes are on the crystal's structure and ground state.", "Learned potentials relaxed some other structures of this formula and put them higher, and DFT didn't calculate them, so one may still be lower."]}, "run_times": {"this_property": ["Choice of a supercell: 2 s on 16 vCPUs (AMD EPYC).", "r²SCAN single point, 3 runs (6 atoms, 1,152 k-points): 14 to 17 s each on 4 vCPUs (AMD EPYC), summing to 47 s.", "r²SCAN single point, 6 runs (48 atoms): from 66 s (144 k-points) to 4.5 min (3×3×3 k-mesh, spin-polarised) on 16 vCPUs (AMD EPYC), summing to 17 min.", "r²SCAN relaxation in a fixed cell, 8 runs (48 atoms, 3×3×3 k-mesh): from 34 s (5 steps) to 5.7 min (spin-polarised, 7 steps) on 16 vCPUs, summing to 16 min.", "Together these used 8.8 vCPU-hours.", "Its runs, timed or not, include those on the perfect crystal, but not any shared ones behind its elements' energies and its competing phases."]}}